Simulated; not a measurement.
{"formula": "Na2S", "space_group": "P6_3/mmc", "property": "spin–orbit splittings at the band edges", "method": {"name": "r²SCAN with spin–orbit coupling", "program": "dft", "known_error": "In our tests on 11 semiconductors with no atom heavier than tellurium, r²SCAN's split-off energies were typically 5% under the measured ones (in Carrier and Wei, arXiv:cond-mat/0403409), while its gaps are usually too narrow, and its spin splittings have had only one test against measurement (Sakano et al., arXiv:1205.3005)."}, "notes": ["The bands, and so the gap, were made self-consistent with spin–orbit coupling, with no atom moved.", "The crystal has an inversion, which with time reversal keeps every level twofold, so no band's spins are split.", "The remaining notes are on the crystal's structure and ground state.", "A real form can lie above another if it is made at high pressure or temperature. DFT can also misrank two forms, as r²SCAN puts rutile above anatase, and hcp Co above bcc.", "The gap in r²SCAN is typically 20 to 30% too narrow, by our tests."], "structure": {"cell": {"a": 4.629, "c": 6.498}, "sites": [["Na", "2a", 0, 0, 0], ["Na", "2c", "1/3", "2/3", 0.25], ["S", "2d", "1/3", "2/3", 0.75]], "relaxed_in": "r²SCAN", "starting_structure": "a calculated one from the Materials Project"}, "values": {"r²SCAN_gap_without_the_coupling_eV": 2.48, "r²SCAN_gap_with_the_coupling_eV": 2.48, "valence_top_at": "Γ", "conduction_bottom_at": "Γ", "valence_spin_splitting_meV": 0, "valence_spin_splitting_coefficient_α_eV_Å": 0, "conduction_spin_splitting_meV": 0, "conduction_spin_splitting_coefficient_α_eV_Å": 0}, "ground_state": {"method": "r²SCAN", "program": "dft", "energy_above_hull_meV_per_atom": 97, "magnetic_order": "none"}, "notes_on_the_results": {"notes": ["Without the coupling, neither edge is a threefold level that lies clear of the other bands, so no split-off energy is given.", "The remaining notes are on the crystal's structure and ground state.", "The crystal lies 97 meV per atom above another structure of this formula, a measured one (COD 4344366) in space group Fm-3m."]}, "run_times": {"this_property": ["r²SCAN+SOC single point with band energies (6 atoms, 100 k-points, with a search for the band edges over many further k-points): 5 s on 16 vCPUs (AMD EPYC)."]}}